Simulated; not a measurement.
{"material": "amorphous SiO₂/largely crystalline HfO₂ with an oxide layer of 75% Ce and 25% Dy", "family": "dipole layers between amorphous silica and largely crystalline hafnia", "design": {"dopant": "Ce", "codopant": "Dy", "share": 25}, "added_cations_1e14_per_cm2": {"Ce": 5.44, "Dy": 1.81}, "method": "Learned potentials made this structure. NEP89 quenched the two films, and PET-MAD relaxed them, and then, with every mass set to 25 u, melted the middle of the stack at 5000 K, held it at 3200 K for 4.5 ps, cooled it to 1400 K in 9 ps and then to 100 K, and relaxed it. r²SCAN in our DFT code at 500 eV (PAW, Γ point, dipole correction) then relaxed it for up to 12 steps, towards 0.12 eV/Å. Atoms tagged 0 stayed where the potentials put them, and those tagged 2 moved as one body. The undoped stacks' and crystalline oxides' values were calculated beforehand in our DFT code, with the same PAW files. A threshold shift is the vacuum step of a blank, which is the same stack with a layer of HfO₂, less this stack's. The learned potential is poor for open 4f shells, so it melted Y in place of Dy, and only the DFT relaxation tells the two apart. There Dy is trivalent, with its 4f electrons held in the core, so their levels are left out of the gap.", "check_against_measurements": "This method missed its check: for six elements, differences between mean shifts were 0.32 V off, where 0.25 was allowed and predicting no change gives 0.44. That supports a large change's direction, and not its size. The other quantities are unchecked. No measured shift was compared for Ce. Measured with Dy alone, in other stacks: about −0.25 V from a 1 nm cap, of which an unknown share reached the interface (Van Elshocht et al., Journal of Vacuum Science and Technology B 27, 209, 2009).", "limits": "There is no silicon channel, gate metal or fixed charge, and the layer was put at the interface by hand. The potentials have no explicit long-range electrostatics. PET-MAD's energies favour large dipoles more than r²SCAN's do, so it probably exaggerates differences between layers. The slab's free faces can set its gap. The melt's height is fixed by an assumed volume for each oxide, which the added thickness mostly repeats.", "note": "This is one small glass. Its step scatters from glass to glass by 0.6 to 1.2 V, depending on the layer, so only the mean of many is a prediction. A state's shares are as our DFT code divides it among the atoms, and another division would give other shares.", "caution": "Some of these results are doubtful; see the notes after them.", "zero_of_the_shifts": "The blank only adds HfO₂ to HfO₂, which should shift nothing, yet its vacuum step lies 0.26 ± 0.05 V from that of the stack with no layer, for an unknown cause. So the zero of these shifts is unsure by about that much, and those from the blank were mostly more negative than the measured ones.", "threshold_shift_of_all_cells_V": {"mean": -0.391, "standard_error": 0.057, "cells": 126, "mean_from_the_stack_with_no_layer": -0.13}, "r2SCAN": {"vacuum_step_hafnia_less_silica_eV": -1.649, "slab_gap_eV": 1.223, "highest_filled_state_shares": {"Si": 0.01, "O": 0.92, "Hf": 0.02, "Ce": 0.05, "Dy": 0.0}, "lowest_empty_state_shares": {"Si": 0.0, "O": 0.03, "Hf": 0.0, "Ce": 0.97, "Dy": 0.0}, "threshold_shift_V": 0.17, "largest_force_left_eV_per_angstrom": 0.094, "dopants": {"Ce": {"effective_coordination_number": 5.14, "oxygen_bond_angstrom": 2.236, "share_of_its_oxygens_on_Si": 0.48, "share_of_its_oxygens_on_Hf": 0.52}, "Dy": {"effective_coordination_number": 4.44, "oxygen_bond_angstrom": 2.2, "share_of_its_oxygens_on_Si": 0.4, "share_of_its_oxygens_on_Hf": 0.5}}, "Si_O_Si_bridges": 38, "oxygens_on_one_Si": 20, "O_O_bonds": 0}, "structure_from_the_learned_potentials": {"cell_angstrom": [10.5, 10.5, 30.0], "elements": "Si O Si O O O O O O Si O O Si O O O Si O O O Si O O O Si O O O O O Si O Si Si Si Si Si Si O O O O O Si Si O O O Si O O Si O Si Si O O Si O Si O O O O Si O O O O O Si O O Hf O O O O O O O O Hf Hf O Hf O O Hf O O O O O O O O O Hf Hf Hf Hf Hf Hf Hf O Hf O O O O O Hf Hf Hf Hf O O O Hf O O O Hf O O O Hf O O O O O Hf Hf O O O O Hf O Hf O O Ce Dy Ce O O Ce O Ce O O O O O Ce O O O O Dy Ce O O O", "tags": "00101001100001000111111100000101000011100011011011010110011001000110111021122122111211212121211222121211122111121121221122221122221212211212122111111111111111111111111", "positions_angstrom": [[4.132, 8.754, 6.188], [2.688, 8.373, 5.486], [7.716, 7.055, 17.46], [7.721, 10.191, 6.549], [7.236, 6.163, 12.323], [3.812, 10.216, 6.795], [1.936, 1.716, 6.306], [3.581, 3.453, 10.114], [1.863, 6.255, 14.505], [5.612, 3.394, 6.899], [0.353, 2.418, 8.396], [10.269, 0.332, 6.902], [8.254, 7.881, 8.723], [9.132, 2.701, 10.614], [8.756, 3.938, 8.158], [3.432, 5.638, 8.606], [9.342, 2.672, 8.989], [1.316, 2.817, 10.652], [9.045, 8.181, 12.346], [5.612, 2.081, 10.716], [3.839, 2.572, 16.677], [5.387, 7.374, 11.062], [7.478, 0.753, 11.627], [1.637, 6.16, 10.357], [0.407, 1.832, 6.857], [3.043, 1.366, 8.575], [9.001, 9.326, 8.706], [4.945, 4.82, 6.476], [0.233, 7.231, 5.807], [8.584, 6.902, 14.516], [9.237, 6.753, 6.246], [3.322, 8.147, 9.875], [8.638, 3.799, 6.531], [2.546, 6.866, 9.231], [3.883, 5.871, 7.051], [1.753, 7.31, 6.333], [9.147, 8.338, 13.963], [5.85, 0.708, 11.526], [3.034, 1.021, 11.183], [9.83, 2.774, 6.03], [2.514, 5.866, 6.156], [5.71, 3.415, 8.504], [7.59, 3.289, 12.693], [8.925, 0.816, 14.573], [7.04, 8.724, 6.33], [5.566, 4.488, 15.204], [8.412, 9.742, 14.383], [8.46, 1.379, 8.511], [5.189, 3.453, 10.014], [9.396, 1.468, 13.128], [4.424, 7.41, 7.076], [8.617, 6.787, 11.639], [5.634, 8.903, 5.525], [5.698, 5.984, 11.748], [8.384, 2.079, 11.978], [9.16, 6.843, 7.869], [8.917, 5.226, 5.818], [2.675, 2.071, 10.044], [8.14, 7.208, 10.157], [3.354, 1.25, 7.007], [6.888, 8.104, 7.851], [9.715, 5.621, 11.839], [7.098, 3.296, 6.234], [4.581, 2.198, 6.495], [8.854, 0.055, 7.661], [4.312, 1.913, 15.234], [2.622, 1.612, 17.136], [1.863, 7.658, 7.953], [5.776, 4.774, 10.692], [7.426, 5.613, 16.668], [4.293, 8.575, 11.102], [8.114, 7.74, 5.583], [9.28, 1.445, 24.46], [9.288, 9.992, 20.22], [3.318, 4.109, 16.397], [6.471, 1.442, 24.51], [9.281, 4.947, 24.458], [9.096, 7.687, 16.971], [1.541, 3.194, 22.698], [4.036, 8.443, 24.461], [8.183, 8.477, 20.947], [3.012, 5.022, 20.877], [6.692, 1.326, 18.446], [0.075, 10.192, 24.087], [0.008, 8.128, 19.972], [4.45, 8.727, 17.084], [4.031, 1.45, 24.456], [0.533, 4.511, 17.034], [7.908, 1.444, 22.987], [8.535, 1.43, 20.868], [4.072, 6.693, 22.501], [5.467, 8.497, 20.35], [9.287, 8.446, 24.461], [0.671, 10.332, 19.172], [2.908, 1.334, 20.821], [4.028, 4.947, 24.462], [6.47, 4.943, 24.511], [4.066, 3.201, 22.501], [1.762, 8.506, 18.857], [5.325, 6.694, 24.087], [3.565, 5.174, 14.536], [2.66, 4.945, 22.985], [4.35, 3.395, 20.405], [9.151, 3.277, 20.27], [9.152, 6.681, 20.407], [6.791, 3.194, 22.697], [0.078, 6.694, 24.082], [5.477, 1.422, 20.058], [4.657, 9.31, 15.174], [0.31, 2.611, 19.061], [3.619, 7.102, 18.626], [9.317, 3.193, 22.503], [5.721, 0.526, 15.063], [4.432, 6.805, 20.411], [7.908, 4.944, 22.987], [4.398, 10.123, 20.485], [9.32, 10.192, 22.503], [1.222, 4.945, 24.508], [5.7, 0.101, 17.12], [1.949, 1.372, 18.986], [1.221, 1.443, 24.514], [6.477, 8.446, 24.512], [6.794, 10.193, 22.695], [5.321, 3.194, 24.085], [4.205, 6.684, 15.952], [8.032, 10.408, 18.775], [6.796, 6.695, 22.7], [5.328, 10.192, 24.085], [1.544, 10.194, 22.699], [4.071, 10.191, 22.504], [7.506, 1.495, 15.137], [9.321, 6.696, 22.501], [8.083, 2.851, 18.498], [2.664, 8.445, 22.987], [2.657, 1.445, 22.988], [7.836, 6.598, 18.991], [8.058, 4.84, 20.936], [1.547, 6.696, 22.693], [2.426, 8.756, 16.799], [0.071, 3.193, 24.087], [5.314, 5.014, 19.743], [7.913, 8.444, 22.988], [1.228, 8.443, 24.51], [1.036, 6.83, 17.941], [7.542, 4.761, 14.304], [3.052, 1.632, 13.203], [5.314, 5.342, 17.2], [3.007, 3.224, 19.036], [5.253, 9.882, 10.828], [1.159, 4.632, 11.702], [5.214, 2.774, 17.585], [10.498, 6.377, 15.876], [9.328, 4.257, 15.155], [10.013, 1.114, 15.693], [0.155, 8.338, 14.55], [10.42, 5.039, 20.114], [6.231, 7.734, 17.355], [1.597, 4.944, 18.791], [4.723, 5.664, 12.974], [3.419, 10.001, 18.757], [3.459, 8.612, 12.479], [5.246, 0.808, 13.055], [9.682, 2.835, 16.848], [2.452, 8.682, 14.404], [2.85, 8.425, 20.796], [2.54, 3.81, 13.336], [2.029, 0.078, 14.145]]}, "structure_after_r2SCAN": {"cell_angstrom": [10.5, 10.5, 30.0], "elements": "Si O Si O O O O O O Si O O Si O O O Si O O O Si O O O Si O O O O O Si O Si Si Si Si Si Si O O O O O Si Si O O O Si O O Si O Si Si O O Si O Si O O O O Si O O O O O Si O O Hf O O O O O O O O Hf Hf O Hf O O Hf O O O O O O O O O Hf Hf Hf Hf Hf Hf Hf O Hf O O O O O Hf Hf Hf Hf O O O Hf O O O Hf O O O Hf O O O O O Hf Hf O O O O Hf O Hf O O Ce Dy Ce O O Ce O Ce O O O O O Ce O O O O Dy Ce O O O", "tags": "00101001100001000111111100000101000011100011011011010110011001000110111021122122111211212121211222121211122111121121221122221122221212211212122111111111111111111111111", "positions_angstrom": [[4.132, 8.754, 6.188], [2.688, 8.373, 5.486], [8.187, 6.806, 17.361], [7.721, 10.191, 6.549], [7.347, 6.155, 12.315], [3.812, 10.216, 6.795], [1.936, 1.716, 6.306], [3.698, 3.384, 10.212], [2.223, 6.165, 14.46], [5.612, 3.394, 6.899], [0.353, 2.418, 8.396], [10.269, 0.332, 6.902], [8.254, 7.881, 8.723], [9.261, 2.686, 10.604], [8.756, 3.938, 8.158], [3.432, 5.638, 8.606], [9.342, 2.672, 8.989], [1.426, 2.779, 10.67], [9.26, 8.106, 12.267], [5.768, 1.987, 10.681], [4.391, 2.304, 16.574], [5.509, 7.273, 10.871], [7.734, 0.613, 11.412], [1.677, 6.144, 10.391], [0.407, 1.832, 6.857], [3.043, 1.366, 8.575], [9.001, 9.326, 8.706], [4.945, 4.82, 6.476], [0.233, 7.231, 5.807], [8.888, 6.784, 14.419], [9.237, 6.753, 6.246], [3.368, 8.128, 9.85], [8.638, 3.799, 6.531], [2.546, 6.866, 9.231], [3.883, 5.871, 7.051], [1.753, 7.31, 6.333], [9.441, 8.214, 13.88], [6.11, 0.566, 11.368], [3.154, 0.931, 11.169], [9.83, 2.774, 6.03], [2.514, 5.866, 6.156], [5.71, 3.415, 8.504], [7.76, 3.058, 12.688], [9.288, 0.671, 14.489], [7.04, 8.724, 6.33], [5.966, 4.403, 14.982], [8.672, 9.617, 14.325], [8.46, 1.379, 8.511], [5.304, 3.38, 10.038], [9.638, 1.288, 13.003], [4.424, 7.41, 7.076], [8.75, 6.719, 11.595], [5.634, 8.903, 5.525], [5.829, 5.955, 11.691], [8.586, 1.922, 11.906], [9.16, 6.843, 7.869], [8.917, 5.226, 5.818], [2.778, 2.008, 10.07], [8.211, 7.161, 10.145], [3.354, 1.25, 7.007], [6.888, 8.104, 7.851], [9.804, 5.51, 11.852], [7.098, 3.296, 6.234], [4.581, 2.198, 6.495], [8.854, 0.055, 7.661], [4.871, 1.699, 15.115], [3.218, 1.282, 17.004], [1.863, 7.658, 7.953], [5.944, 4.655, 10.754], [7.953, 5.363, 16.53], [4.473, 8.526, 10.961], [8.114, 7.74, 5.583], [9.93, 1.084, 24.305], [9.864, 9.65, 20.073], [3.819, 3.839, 16.327], [7.121, 1.081, 24.355], [9.93, 4.586, 24.302], [9.487, 7.561, 16.831], [2.191, 2.832, 22.543], [4.686, 8.082, 24.306], [8.782, 8.119, 20.786], [3.627, 4.655, 20.735], [7.288, 0.998, 18.238], [0.725, 9.831, 23.932], [0.622, 7.788, 19.892], [4.917, 8.448, 16.88], [4.681, 1.089, 24.301], [1.07, 4.274, 16.812], [8.558, 1.083, 22.832], [9.185, 1.081, 20.713], [4.722, 6.332, 22.346], [6.027, 8.125, 20.133], [9.936, 8.084, 24.306], [1.236, 10.005, 19.055], [3.52, 0.997, 20.65], [4.678, 4.586, 24.306], [7.12, 4.582, 24.356], [4.716, 2.839, 22.346], [2.304, 8.168, 18.745], [5.975, 6.333, 23.932], [3.897, 5.029, 14.498], [3.309, 4.584, 22.83], [4.928, 3.045, 20.229], [9.78, 2.93, 20.094], [9.765, 6.324, 20.255], [7.441, 2.833, 22.542], [0.728, 6.333, 23.927], [6.082, 1.06, 19.853], [5.066, 9.089, 15.019], [0.892, 2.304, 18.829], [3.974, 6.623, 18.551], [9.967, 2.832, 22.348], [6.223, 0.259, 14.906], [4.97, 6.454, 20.269], [8.558, 4.583, 22.832], [5.0, 9.771, 20.316], [9.97, 9.831, 22.348], [1.871, 4.583, 24.353], [6.236, -0.196, 16.929], [2.508, 1.047, 18.834], [1.87, 1.082, 24.359], [7.127, 8.084, 24.357], [7.444, 9.832, 22.54], [5.97, 2.833, 23.93], [4.617, 6.462, 15.921], [8.578, 10.076, 18.637], [7.446, 6.334, 22.545], [5.978, 9.831, 23.93], [2.194, 9.833, 22.544], [4.72, 9.83, 22.349], [7.942, 1.378, 15.166], [9.97, 6.334, 22.346], [8.662, 2.542, 18.35], [3.313, 8.084, 22.832], [3.307, 1.083, 22.832], [8.443, 6.26, 18.837], [8.691, 4.485, 20.773], [2.197, 6.335, 22.538], [2.88, 8.473, 16.679], [0.721, 2.832, 23.932], [5.863, 4.688, 19.53], [8.562, 8.083, 22.833], [1.877, 8.081, 24.355], [1.44, 6.556, 17.783], [7.98, 4.655, 14.144], [3.486, 1.524, 13.175], [5.828, 5.052, 17.08], [3.57, 2.899, 18.88], [5.457, 9.802, 10.606], [1.348, 4.551, 11.739], [5.775, 2.527, 17.452], [10.897, 6.214, 15.786], [9.834, 4.124, 14.925], [10.464, 0.915, 15.52], [0.47, 8.228, 14.39], [11.05, 4.698, 19.927], [6.663, 7.4, 17.316], [2.197, 4.654, 18.545], [4.781, 5.73, 12.877], [3.987, 9.633, 18.6], [3.774, 8.636, 12.398], [5.613, 0.575, 12.93], [10.155, 2.67, 16.646], [2.747, 8.625, 14.305], [3.458, 8.095, 20.669], [2.831, 3.672, 13.311], [2.394, 0.054, 14.15]]}, "notes_on_the_results": {"known_limit": "Where our DFT code holds a lanthanide's 4f shell in the core, it uses pslibrary's PAW files with an added f projector. That projector was set by agreement with VASP, so a repeat in VASP isn't wholly independent. "}, "run_times": ["melt and quench of 2 cells with the learned potential PET-MAD, 64 runs (167 atoms): 2,269 to 6,037 s each on 4 vCPUs (AMD EPYC, Intel Xeon).", "r²SCAN relaxation in our DFT code, 127 runs (167 atoms): 453 to 4,989 s each on 16 vCPUs (AMD EPYC, Intel Xeon).", "HSE06 single point in our DFT code, 4 runs (167 atoms): 740 to 1,771 s each on 16 vCPUs (Intel Xeon).", "r²SCAN relaxation in our DFT code, with no result as it passed its time limit: 21,604 s on 16 vCPUs (Intel Xeon)."]}